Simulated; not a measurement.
{"formula": "Y2Ir3Al", "space_group": "R-3m", "property": "surface energy and work function", "of": {"face": "(0 0 0 1)", "terminations": ["Al, with Y at 0.47 Å beneath it as cut", "Y, with 3 Ir at 1.52 Å beneath it as cut"]}, "method": {"name": "r²SCAN on a slab", "program": "dft", "known_error": "In our r²SCAN tests, work functions were 0.2 eV too low on average and up to 0.7 (37 faces of 16 crystals), and five elements' mean surface energies within 21% of measurement; compounds' are untested."}, "notes": ["The surface stress is rough: in our test on one face of a metal, it went from 0.8 to 1.9 N/m with the mesh and the thickness.", "The cut breaks 22.3 Y–Ir (2.94 Å), 11.2 Ir–Al (2.56 Å), 11.2 Y–Al (3.25 Å) and 11.2 Y–Y (3.35 Å) bonds per nm², for the two new faces together.", "The slab's two sides differ, so its energy and stress are their means, and any pair of numbers is in the order of the terminations.", "The slab is bare and stoichiometric. A learned potential (PET-OMat) chose its cut and starting positions, from which r²SCAN relaxed it, with its middle held. A reconstruction may have been missed, and no other thickness was tried.", "The values leave out spin–orbit coupling."], "structure": {"cell": {"a": 5.572, "c": 11.931}, "sites": [["Y", "6c", 0, 0, 0.3726], ["Ir", "9d", 0.5, 0, 0.5], ["Al", "3a", 0, 0, 0]], "relaxed_in": "r²SCAN", "starting_structure": "a calculated one from the Alexandria database", "slab": {"atoms": 24, "thickness_A": 15.9, "surface_cell": {"a": 5.57, "b": 5.57, "gamma": 120.0}}}, "values": {"mean_surface_energy_J_per_m2": 1.96, "work_function_eV": [3.63, 2.25], "mean_tensile_surface_stress_averaged_over_directions_N_per_m": 4.2, "outer_atoms_move_out_from_slab_middle_A": [{"Al": -0.17}, {"Y": -0.19}]}, "ground_state": {"method": "r²SCAN", "program": "dft", "energy_above_hull_meV_per_atom": 0, "magnetic_order": "none"}, "notes_on_the_results": {"notes": ["Another cut of this face gives 1.91 J/m²."]}, "run_times": {"this_property": ["The learned potential PET-OMat, first guess at the structure, which DFT may not use (6 atoms): 20 s on 4 vCPUs (Intel Xeon).", "The learned potential PET-OMat, screening and relaxations of candidate slabs, 3 runs (at most 112 atoms): from 28 s (1 face) to 2.0 min (12 faces) on 16 vCPUs, summing to 3.3 min.", "r²SCAN relaxation in a fixed cell, 7 runs (cell with vacuum): from 11 s (24 atoms, 49 k-points, 4 steps) to 2.5 min (24 atoms, 56 k-points, 8 steps) on 16 vCPUs, summing to 8.2 min.", "r²SCAN single point, 10 runs: from 25 s (24 atoms, 121 k-points, cell with vacuum) to 5.8 min (48 atoms, 66 k-points, cell with vacuum) on 16 vCPUs, summing to 13 min.", "r²SCAN single point, 3 runs (6 atoms): from 80 s (1,700 k-points) to 4.3 min (1,980 k-points) on 4 vCPUs (Intel Xeon), summing to 7.0 min.", "Together these used 7.1 vCPU-hours.", "These runs were for 7 cuts of its faces together."]}}